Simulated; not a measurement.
{"formula": "Sr2CrWO6", "space_group": "P2_1/c", "property": "orbital make-up of the electronic states", "method": {"name": "r²SCAN+U (U = 1 eV on Cr and 3 eV on W), with Löwdin's projections of the states", "program": "our DFT code", "known_error": "In our tests on eleven compounds of Cr to Ni, VASP's U, which acts on other orbitals than our DFT code's, gave the d states 1 to 9 points more of the valence edge, in one made the lowest empty state another band's, and moved the d states' centre up by up to 0.4 eV and the anion's p down by up to 0.6 in the five where those were compared, while another choice of orbitals often changes a share by 10 to 60% of itself."}, "notes": ["Our DFT code projects the states on free atoms' orbitals, made orthogonal by Löwdin's method, and our own script averages over energy, so counts and shares are approximate.", "A shell's centre is the mean energy of the middle 80% of its filled states, over all its element's atoms, and its marks are the means around their 10% and 90% points. Its count includes its share of the bonds, so a formally empty shell has one too.", "What a shell has below the lowest energy that is counted, as in the 2s bands of N, O and F, is left out, so its count can be short.", "Energies are from the valence-band top, and states are counted down to −12 eV. A shell may have gaps between its marks, so its centre is a mean and needn't be a level. Weight in a distant band can pull a mark far out, and the centre too.", "The U lowers the filled states of the shell that it acts on and raises the empty ones, so these figures depend on its size.", "The shares of the highest filled and the lowest empty state are means over any states that are degenerate with them. Those within 0.3 eV can differ, since a flatter band nearby can outweigh that state.", "The rest of the states lies in shells that aren't named, such as most elements' outer s, or in no orbital, as between the atoms. Most metals' empty p shells aren't projected on, so their neighbours' counts and shares take in part of that weight.", "The empty d shell of Sr is projected on for the shares, and not for the counts.", "The d shell of Sr is wide enough to take in part of the neighbours' states, so its weight in the filled states can be too high.", "These states are calculated without spin–orbit coupling, which would split W 5d.", "The remaining notes are on the crystal's structure and ground state.", "The gap in r²SCAN+U may be too narrow, but a U on Mo or W can also open a gap in a crystal that is really a metal.", "The magnetic orders were compared without spin–orbit coupling, which is strong on W, and can change which is lowest.", "r²SCAN+U can choose the wrong magnetic order, or give one to a crystal that really has none."], "caution": "The crystal's structure or ground state is in some doubt; see the notes after the results.", "values": {"filled_shells": {"Cr 3d": {"electrons_per_atom": 4.1, "centre_eV": -3.71, "lower_mark_eV": -6.6, "upper_mark_eV": -1.5}, "W 5d": {"electrons_per_atom": 3.3, "centre_eV": -5.69, "lower_mark_eV": -7.3, "upper_mark_eV": -0.6}, "O 2p": {"electrons_per_atom": 5.1, "centre_eV": -4.67, "lower_mark_eV": -7.0, "upper_mark_eV": -2.7}}, "shares_within_0.3_eV_of_the_valence_band_top_percent": {"W 5d": 51, "O 2p": 38, "Cr 3d": 5, "Sr 4d": 4, "the rest": 3}, "shares_within_0.3_eV_of_the_conduction_band_bottom_percent": {"W 5d": 56, "Cr 3d": 28, "O 2p": 11, "Sr 4d": 4, "the rest": 1}, "shares_of_the_highest_filled_state_percent": {"W 5d": 51, "O 2p": 40, "Sr 4d": 5, "the rest": 4}, "shares_of_the_lowest_empty_state_percent": {"W 5d": 53, "Cr 3d": 31, "O 2p": 10, "Sr 4d": 5, "the rest": 1}, "other_spins_edge_below_the_valence_band_top_eV": 1.24, "other_spins_edge_above_the_conduction_band_bottom_eV": 0.83, "top_and_bottom_have_opposite_spins": false}, "structure": {"cell": {"a": 5.555, "b": 5.527, "c": 9.682, "beta": 125.27}, "sites": [["Sr", "4e", 0.2493, 0.0064, 0.7488], ["Cr", "2a", 0, 0, 0], ["W", "2d", 0.5, 0, 0.5], ["O", "4e", 0.2136, -0.0001, 0.2489], ["O", "4e", 0.256, 0.7407, 0.0193], ["O", "4e", 0.2839, 0.2448, 0.017]], "relaxed_in": "r²SCAN+U (U = 1 eV on Cr and 3 eV on W)", "starting_structure": "a calculated one from the Alexandria database"}, "ground_state": {"method": "r²SCAN+U", "program": "our DFT code", "energy_above_hull_meV_per_atom": 13, "magnetic_order": "ferrimagnetic"}, "notes_on_the_results": {"notes": ["The remaining notes are on the crystal's structure and ground state.", "The lowest calculated mixture of competing phases rests on the fitted energy of W, with which that metal's compounds are usually off by 0.1 eV for each of its atoms, and seldom by over 0.3. Alloys and other metal-rich compounds of W are left out in r²SCAN+U, and one of them might lower the mixture.", "The electrons with a U may settle in several states, and this is the lowest that a search found in this cell."]}, "run_times": {"this_property": ["Our DFT code, r²SCAN+U single point with density of states, 2 runs (20 atoms, 144 k-points, 700-point k-mesh for the density of states, spin-polarised): 99 s to 2.2 min each on 16 vCPUs (AMD EPYC).", "Of these, the runs added for the analysis of the shells (methods run: r²SCAN+U) used 36 vCPU-minutes.", "Of these, the runs added for the analysis of the band edges (methods run: r²SCAN+U) used 26 vCPU-minutes.", "A calculation may also rest on runs that weren't added for it."]}}